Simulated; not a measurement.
{"formula": "C5H6ClN3", "space_group": "P2_1/c", "property": "effective masses", "method": {"name": "r²SCAN+rVV10 without spin–orbit coupling or phonons, as the bare bands' conductivity masses, averaged over each edge's carriers at 300 K", "program": "The DFT code and BoltzTraP2 26.3.1"}, "notes": ["A carrier's mass is the harmonic mean over directions.", "The distance to the next band is the least at one k-point, among the states within 0.1 eV of the edge.", "Coordinates of k are in the reciprocal axes of the conventional cell.", "The remaining notes are on the crystal's structure and ground state.", "In a crystal of molecules, the gap in r²SCAN+rVV10 was typically 35 to 45% narrower than by G₀W₀ in our tests."], "structure": {"cell": {"a": 3.686, "b": 11.092, "c": 14.963, "beta": 95.8}, "sites": [["C", "4e", 0.1271, 0.0002, 0.2663], ["C", "4e", 0.1464, 0.09, 0.204], ["C", "4e", 0.2305, 0.2424, 0.5605], ["C", "4e", 0.2782, 0.0542, 0.1224], ["C", "4e", 0.3314, 0.6389, 0.6756], ["H", "4e", 0.0604, 0.7286, 0.935], ["H", "4e", 0.0675, 0.1822, 0.2162], ["H", "4e", 0.3038, 0.1991, 0.4995], ["H", "4e", 0.3808, 0.1986, 0.6183], ["H", "4e", 0.4221, 0.0998, -0.001], ["H", "4e", 0.4049, 0.7323, 0.6644], ["N", "4e", 0.2108, 0.615, 0.755], ["N", "4e", 0.3204, 0.1312, 0.0561], ["N", "4e", 0.3728, 0.5626, 0.6097], ["Cl", "4e", -0.0116, 0.0377, 0.3709]], "relaxed_in": "r²SCAN+rVV10", "starting_structure": "a measured one from the Crystallography Open Database"}, "values": {"electron_mass_mₑ": 3.8, "electron_masses_by_direction_mₑ": {"at 2° from the normal to the bc plane": 3.0, "along b": 3.1, "at 2° from c": 7.5}, "electron_density_of_states_mass_mₑ": 4.2, "effective_density_of_conduction_states_at_300_K_per_cm3": 2.2e+20, "conduction_bottom_at": "zone-boundary point k = (0.5, 0, 0)", "distance_to_the_next_conduction_band_eV": 0.0, "hole_mass_mₑ": 7.1, "hole_masses_by_direction_mₑ": {"along b": 4.8, "at 3° from the normal to the bc plane": 6.4, "at 3° from c": 16}, "hole_density_of_states_mass_mₑ": 8.2, "effective_density_of_valence_states_at_300_K_per_cm3": 5.9e+20, "valence_top_at": "near k = (0.1, 0, 0.26)", "distance_to_the_next_valence_band_eV": 0.0}, "ground_state": {"method": "r²SCAN+rVV10", "program": "dft", "energy_above_hull_meV_per_atom": 259, "magnetic_order": "none"}, "notes_on_the_results": {"notes": ["The remaining notes are on the crystal's structure and ground state.", "Its volume ends 7% smaller than in the measured structure from which it began. The calculation leaves out thermal and zero-point expansion.", "Another structure of this formula, in space group P2_1/c too, made of separate C₅H₆N₃Cl molecules whose atoms are bonded differently, lies 42 meV per atom below the crystal."], "on_the_method": {"known_error": "We have no test on crystals of molecules or on bands as narrow as its electrons' and holes', whose masses depend strongly on the functional, and whose real carriers often hop as small polarons."}}, "run_times": {"this_property": ["r²SCAN+rVV10 single point with band energies, 6 runs (60 atoms, 20 k-points): from 9 s (bands at 2 k-points) to 59 s (bands at 320 k-points) on 16 vCPUs, summing to 3.2 min.", "BoltzTraP2, band interpolation and Boltzmann transport (60 atoms, 8 bands, 477 irreducible k-points): 3 s on 4 vCPUs (AMD EPYC).", "Together these used 51 vCPU-minutes."]}}